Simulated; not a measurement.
{"formula": "SrAg4In6", "space_group": "P-6m2", "property": "orbital make-up of the electronic states", "method": {"name": "r²SCAN, with Löwdin's projections of the states", "program": "our DFT code", "known_error": "In our tests on 61 crystals, our DFT code and VASP agreed within 0.05 eV on a centre and 1 point on a share nine times in ten, but another choice of orbitals often changes a share by 10 to 60% of itself, and typically moves a centre by 0.1 eV, or by 0.3 for an early metal's d and 0.7 for a metal's p."}, "notes": ["Our DFT code projects the states on free atoms' orbitals, made orthogonal by Löwdin's method, and our own script averages over energy, so counts and shares are approximate.", "A shell's centre is the mean energy of the middle 80% of its filled states, over all its element's atoms, and its marks are the means around their 10% and 90% points. Its count includes its share of the bonds, so a formally empty shell has one too.", "Energies are from the Fermi level, and states are counted down to −12 eV, or −17 for In 5s and In 5p. A shell may have gaps between its marks, so its centre is a mean and needn't be a level. Weight in a distant band can pull a mark far out, and the centre too.", "Densities of states are of both spins, and are converged to about 5%, except beside narrow peaks and in dips. Those at the Fermi level are averaged over about 0.1 eV, so beside a steep edge they take in its tail.", "The rest of the states lies in shells that aren't named, such as most elements' outer s, or in no orbital, as between the atoms. Most metals' empty p shells aren't projected on, so their neighbours' counts and shares take in part of that weight.", "The empty d shell of Sr is projected on for the shares, and not for the counts.", "The d shell of Sr is wide enough to take in part of the neighbours' states, so its weight at the Fermi level can be too high.", "These states are calculated without spin–orbit coupling, which would split In 5p."], "structure": {"cell": {"a": 8.068, "c": 4.578}, "sites": [["Sr", "1a", 0, 0, 0], ["Ag", "1c", "1/3", "2/3", 0], ["Ag", "3k", 0.7919, 0.2081, 0.5], ["In", "3j", 0.5354, 0.4646, 0], ["In", "3k", 0.1985, 0.8015, 0.5]], "relaxed_in": "r²SCAN", "starting_structure": "a calculated one from the Alexandria database"}, "values": {"filled_shells": {"Ag 4d": {"electrons_per_atom": 9.8, "centre_eV": -5.48, "lower_mark_eV": -6.3, "upper_mark_eV": -4.6}, "In 5s": {"electrons_per_atom": 1.3, "centre_eV": -5.44, "lower_mark_eV": -8.6, "upper_mark_eV": -1.4}, "In 5p": {"electrons_per_atom": 2.2, "centre_eV": -3.3, "lower_mark_eV": -7.3, "upper_mark_eV": -0.7}}, "states_at_the_fermi_level_per_eV_per_atom": 0.38, "mean_states_per_eV_per_atom_in_ranges_from_the_fermi_level": {"−1.5 to 0 eV": 0.32, "−0.3 to 0 eV": 0.29, "0 to 0.3 eV": 0.37, "0 to 1.5 eV": 0.36}, "shares_at_the_fermi_level_percent": {"In 5p": 55, "In 5s": 18, "Sr 4d": 9, "Ag 4d": 5, "the rest": 13}, "states_at_the_fermi_level_per_eV_per_atom_of_its_element": {"Sr 4d": 0.38, "Ag 4d": 0.053, "In 5s": 0.13, "In 5p": 0.38}}, "ground_state": {"method": "r²SCAN", "program": "our DFT code", "energy_above_hull_meV_per_atom": 25, "magnetic_order": "none"}, "notes_on_the_results": {"notes": ["Within 1.5 eV of the Fermi level the density of states, per eV and atom and averaged over about 0.1 eV, is highest (0.50) at +1.45 eV. Within 1.5 eV of the Fermi level it is lowest (0.26) at −0.25 eV."]}, "run_times": {"this_property": ["Our DFT code, r²SCAN single point with density of states, 2 runs (11 atoms, 200 k-points, 1,400-point k-mesh for the density of states): 32 to 59 s each on 16 vCPUs (AMD EPYC).", "Of these, the runs added for the analysis of the shells (methods run: r²SCAN) used 16 vCPU-minutes.", "Of these, the runs added for the analysis of the Fermi level (methods run: r²SCAN) used 8.5 vCPU-minutes.", "A calculation may also rest on runs that weren't added for it."]}}